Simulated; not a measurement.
{"formula": "Fe4O5", "space_group": "Cmc2_1", "property": "relaxed structure and ground state", "method": {"name": "vdW-DF2", "program": "VASP 6.6.1", "in_general": "The crystal is relaxed with density functional theory in VASP, a plane-wave PAW code, using vdW-DF2, a nonlocal van der Waals functional, with spin. DFT starts from a learned potential's guess (PET-MAD or PET-OMat) where that lies near the starting structure, and from the starting structure too where the guess goes far. A few collinear magnetic orders are tried wherever a moment survives, and the relaxation keeps the starting symmetry unless such an order lowers it. All this is at 0 K, for perfectly ordered crystals, without zero-point energy, spin–orbit coupling or a Hubbard U. VASP gives the energies, forces and stresses, and our own optimiser moves the atoms and the cell, with the stress corrected for the finite cutoff.", "caveats": ["This functional's exchange is a GGA's, which makes a magnetic insulator's gap far too narrow, or closes it. In our test rev-vdW-DF2 gave NiCl₂ 1.0 eV, where HSE06 gave 4.2.", "The ground state's runs didn't search the filling of the open d or f shell, so a state of lower energy, perhaps with a gap, may have been missed."]}, "notes": ["This functional's exchange is a GGA's, which makes a magnetic insulator's gap far too narrow, or closes it. In our test rev-vdW-DF2 gave NiCl₂ 1.0 eV, where HSE06 gave 4.2."], "values": {"volume_Å3_per_atom": 10.53, "density_g_per_cm3": 5.32, "formation_energy_eV_per_atom": -1.383, "band_gap_eV": 0.0, "magnetic_order": "antiferromagnetic", "net_spin_moment_μB_per_formula_unit": 0.0, "largest_atomic_spin_moment_μB": 3.42}, "structure": {"cell": {"a": 2.893, "b": 10.108, "c": 12.961}, "sites": [["Fe", "4a", 0, 0.0055, 0], ["Fe", "4a", 0, 0.2387, 0.1287], ["Fe", "4a", 0, 0.252, 0.8708], ["Fe", "4a", 0, 0.4922, 0.2508], ["O", "4a", 0, 0.1265, 0.3022], ["O", "4a", 0, 0.1522, 0.7138], ["O", "4a", 0, 0.3465, 0.0018], ["O", "4a", 0, 0.3976, 0.3994], ["O", "4a", 0, 0.4156, 0.6141]], "relaxed_in": "vdW-DF2", "starting_structure": "a measured one from the Crystallography Open Database", "before_relaxation": {"space_group": "Cmcm", "cell": {"a": 2.896, "b": 9.822, "c": 12.581}, "sites": [["Fe", "4a", 0, 0, 0], ["Fe", "4c", 0, 0.4925, 0.25], ["Fe", "8f", 0, 0.2657, 0.616], ["O", "4c", 0, 0.8236, 0.25], ["O", "8f", 0, 0.0894, 0.1423], ["O", "8f", 0, 0.354, 0.0374]]}}, "measured": ["Measured at an unlisted temperature, in space group Cmcm: a = 2.896 Å, b = 9.822 Å and c = 12.581 Å (Guignard and Crichton, Mineralogical Magazine 78, 361, 2014; COD 9017651). The relaxed volume is 5.9% larger. The relaxed crystal is less symmetric than the measured one: its cell's shape differs by strains of up to 2.0%, and its atoms are displaced by up to 0.24 Å."], "notes_on_the_results": {"notes": ["Relaxed Fe₄O₅: space group Cmc2_1, 18 atoms in the primitive cell, 10.53 Å³ per atom, 5.32 g/cm³", "The crystal began in space group Cmcm with 18 atoms in the primitive cell, and lost some of that symmetry.", "Neighbours: Fe1 has 6 O (2 at 2.16, 2 at 2.18 and 2 at 2.22 Å) and 3 Fe at 2.89 Å [FeO₆ trigonal prism]. Fe2 has 6 O (5 at 1.97 to 2.14 and 1 at 2.52 Å) and 3 Fe at 2.89 Å [FeO₆ octahedron, uneven bonds, angles 76 to 109°]. Fe3 and Fe4 have 6 O at 1.95 to 2.27 Å [FeO₆ octahedron, uneven bonds, angles 81 to 101°]. O1 has 5 Fe (2 at 2.09, 2 at 2.10 and 1 at 2.52 Å). O2, O4 and O5 have 5 Fe at 2.00 to 2.27 Å. O3 has 4 Fe (1 at 1.95, 1 at 1.97 and 2 at 2.16 Å).", "Formation energy: −1.383 eV per atom, from ferromagnetic bcc Fe (space group Im-3m) and O₂ molecules.", "Magnetism: antiferromagnetic, with no net moment. Spins are parallel out to 2.89 Å, and opposed in all of the Fe1–Fe3 pairs at 3.00 Å and in all of the Fe2–Fe4 pairs at 3.01 Å. The pairs that O bridges at over 140° are Fe–O–Fe at 4.17 Å (151 to 173°), all opposed. The moments within atomic spheres, whose radii are about 0.4 of each atom's shortest bond and so grow with it, are Fe4 ±3.39, Fe1 ±3.42, Fe3 ±3.34, Fe2 ±3.31, O3 ±0.09, O4 ±0.04, O5 ±0.15 μB.", "This is the lowest state found from 73 collinear starts. On one structure from earlier in the search, far from the final one, rougher runs with fewer k-points give the states these energies in meV per Fe, by the share of Fe–Fe pairs that are opposed: this order (none at 2.89 Å, half at 2.94 Å, all at 3.01 Å, all at 3.27 Å, half at 4.13 Å and all at 4.18 Å), −208; none at 2.89 Å, half at 2.94 Å, all at 3.01 Å, none at 3.27 Å, half at 4.13 Å and all at 4.18 Å, −191; none at 2.89 Å, all at 2.94 Å, all at 3.01 Å, all at 3.27 Å, all at 4.13 Å and all at 4.18 Å, −188; all at 2.89 Å, none at 2.94 Å, none at 3.01 Å, half at 3.27 Å, all at 4.13 Å and all at 4.18 Å, −175; parallel, 0. With each relaxed and with the full k-points, this state lies 128 meV per Fe below parallel spins. The list leaves out further states, from −162 up.", "Band gap (vdW-DF2): none, so it is a metal. The density of states at the Fermi level, averaged over about 0.1 eV, is 0.38 per eV per atom."]}, "run_times": {"this_calculation": ["VASP, vdW-DF2 single point, 86 runs: from 2.2 min (18 atoms, 96 k-points, spin-polarised, light settings) to 3.3 h (36 atoms, 48 k-points, spin-polarised, light settings) on 32 vCPUs, summing to 30 h.", "The learned potential PET-OMat, finite-difference Hessian to precondition DFT's relaxation, 14 runs: from 10 s (18 atoms) to 21 s (36 atoms) on 4 vCPUs (AMD EPYC), summing to 3.4 min.", "VASP, vdW-DF2 relaxation, 13 runs (spin-polarised): from 19 min (18 atoms, 225 k-points, 3 steps) to 3.4 h (36 atoms, 60 k-points, 6 steps) on 32 vCPUs, summing to 15 h.", "VASP, vdW-DF2 relaxation, unfinished (36 atoms, 60 k-points, spin-polarised): 10 h on 32 vCPUs (AMD EPYC).", "VASP, vdW-DF2 single point with band energies (18 atoms, 324 k-points, bands at 177 k-points, spin-polarised): 34 min on 32 vCPUs (AMD EPYC).", "Together these used 1785 vCPU-hours."]}}